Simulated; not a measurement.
{"formula": "GeSi", "space_group": "F-43m", "property": "surface energy and band edges", "of": {"face": "(1 1 0)", "termination": "GeSi, with GeSi at 1.96 Å beneath it as cut"}, "method": {"name": "r²SCAN on a slab, with HSE06 for the band edges that are marked so", "program": "dft", "known_error": "In our tests on ten faces, ionisation energies were on average 0.4 eV off in HSE06 and 0.8 in r²SCAN, and up to 1.1 and 1.7 too low (MgO), and seven faces' affinities 0.3 and 0.4 eV off on average, and up to 0.9 and 1.2; the surface energy is untested."}, "notes": ["The band edges given are the crystal's own.", "Broken Ge–Si bonds may be left dangling, and a face that rebonds can have a far lower energy and other band edges.", "The surface stress is rough: in our test on one face of a metal, it went from 0.8 to 1.9 N/m with the mesh and the thickness.", "The cut breaks 9.2 Ge–Si (2.40 Å) bonds per nm², for the two new faces together.", "The slab is bare and stoichiometric. A learned potential (PET-OMat) chose its cut and starting positions, from which r²SCAN relaxed it, with its middle held. A reconstruction may have been missed."], "caution": "Some of these results are doubtful; see the notes after them.", "values": {"surface_energy_J_per_m2": 1.44, "ionisation_energy_eV": 5.0, "electron_affinity_eV": 4.22, "ionisation_energy_hse06_eV": 5.12, "electron_affinity_hse06_eV": 4.03, "work_function_eV": 5.04, "gap_at_face_eV": 0.0, "tensile_surface_stress_averaged_over_directions_N_per_m": 0.5, "outer_atoms_move_out_from_slab_middle_A": {"Ge": 0.27, "Si": -0.5}}, "structure": {"cell": {"a": 5.545}, "sites": [["Ge", "4a", 0, 0, 0], ["Si", "4c", 0.25, 0.25, 0.25]], "relaxed_in": "r²SCAN", "starting_structure": "a calculated one from the Materials Project", "slab": {"atoms": 22, "thickness_A": 21.6, "surface_cell": {"a": 3.92, "b": 5.55, "gamma": 90.0}}}, "ground_state": {"method": "r²SCAN", "program": "dft", "energy_above_hull_meV_per_atom": 13, "magnetic_order": "none"}, "notes_on_the_results": {"notes": ["The face has states of its own at the Fermi level. Moments or a larger reconstruction could open a gap and lower the energy.", "HSE06 was run on a mesh that is coarse for a slab with no gap, so its band edges are less sure.", "The remaining notes are on the crystal's structure and ground state.", "At its size, the gap in r²SCAN is typically 20 to 40% too narrow, by our tests, and can be under half the real one."]}, "run_times": {"this_property": ["The learned potential PET-OMat, first guess at the structure, which DFT may not use (2 atoms): 9 s on 4 vCPUs (AMD EPYC).", "The learned potential PET-OMat, screening and relaxations of candidate slabs, 3 runs (at most 128 atoms): from 26 s (1 face) to 75 s (7 faces) on 16 vCPUs, summing to 2.1 min.", "r²SCAN single point, 4 runs (cell with vacuum): from 16 s (32 atoms, 32 k-points) to 38 s (22 atoms, 140 k-points) on 16 vCPUs (AMD EPYC), summing to 1.7 min.", "r²SCAN single point, 14 runs: from 7 s (2 atoms, 704 k-points) to 1.9 min (24 atoms, 32 k-points, cell with vacuum) on 4 vCPUs, summing to 7.1 min.", "r²SCAN relaxation in a fixed cell, 4 runs (cell with vacuum): from 10 s (10 atoms, 36 k-points, 4 steps) to 71 s (16 atoms, 70 k-points, 5 steps) on 4 vCPUs, summing to 2.9 min.", "r²SCAN relaxation in a fixed cell, 4 runs (cell with vacuum): from 7 s (10 atoms, 100 k-points, 3 steps) to 36 s (32 atoms, 18 k-points, 7 steps) on 16 vCPUs (AMD EPYC), summing to 88 s.", "r²SCAN single point with band energies (32 atoms, 32 k-points, bands at 26 k-points, cell with vacuum): 60 s on 16 vCPUs (AMD EPYC).", "r²SCAN single point with band energies, 2 runs (2 atoms, bands at 1 k-point): 4 s (7×7×7 k-mesh) and 4 s (432 k-points) on 4 vCPUs (AMD EPYC).", "HSE06 single point with band energies (2 atoms, 7×7×7 k-mesh, bands at 2 k-points): 5 s on 16 vCPUs (AMD EPYC).", "HSE06 single point, 3 runs (cell with vacuum): from 22 s (10 atoms, 36 k-points) to 3.6 min (24 atoms, 15 k-points) on 16 vCPUs (AMD EPYC), summing to 7.2 min.", "Together these used 4.3 vCPU-hours.", "These runs were for 3 cuts of its faces together."]}}